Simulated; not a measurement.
{"formula": "BaZnMnTe3", "space_group": "Cmcm", "property": "magnetic ordering temperature, exchange couplings and magnons", "method": {"name": "r²SCAN+rVV10 fit to collinear orders' energies, with a classical Monte Carlo", "program": "The DFT code and UppASD 6.0.2", "known_error": "On insulators in our tests, it came within a quarter of the measured ordering temperature for 8 of 17, and was mostly too high."}, "notes": ["These values belong to the calculated collinear order, which may well not be the real one, and another order would have others.", "The couplings are from the energies of collinear orders, with the relaxed crystal held. 12 runs were made, in cells of up to 24 atoms. The k-meshes have 12 to 24 points.", "The Curie–Weiss temperature is much rougher than an ordering temperature, and can have the wrong sign where couplings compete.", "A coupling's neighbours are the number of such pairs that an atom of its first site has, on average.", "With the same couplings, quantum spins S would have mean-field and Curie–Weiss temperatures (S + 1)/S times as large as these classical ones.", "For Cr, Mn, Fe and Ni, r²SCAN's couplings are about 1.2 to 2.2 times too strong (judging by Alaei et al., arXiv:2504.15764). Classical spins order too low, which partly hides that in the temperature.", "The values leave out spin–orbit coupling.", "The remaining notes are on the crystal's structure and ground state.", "Without a U, the gap in r²SCAN+rVV10 of a compound with moments on an open d shell can be several times too narrow.", "r²SCAN+rVV10 can choose the wrong magnetic order, or give one to a crystal that really has none."], "caution": "Some of these results are doubtful; see the notes after them.", "values": {"neel_temperature_K": 28, "mean_field_temperature_K": 74, "curie_weiss_temperature_K": -74, "model_keeps_the_order": true, "magnon_bandwidth_meV": 7.7, "fastest_magnon_speed_km_per_s": 6.5, "mean_spins_with_what_they_induce_μB": {"Mn": 5.0}, "chief_couplings": [{"pair": "Mn–Mn", "distance_Å": 5.56, "neighbours": 2, "spins": "opposed", "J_meV": -7.62}, {"pair": "Mn–Mn", "distance_Å": 7.08, "neighbours": 4, "spins": "opposed", "J_meV": -0.97}]}, "structure": {"cell": {"a": 4.37, "b": 14.768, "c": 11.13}, "sites": [["Ba", "4c", 0, 0.244, 0.25], ["Zn", "4c", 0, 0.534, 0.25], ["Mn", "4a", 0, 0, 0], ["Te", "4c", 0, 0.9295, 0.25], ["Te", "8f", 0, 0.3691, 0.5526]], "relaxed_in": "r²SCAN+rVV10", "starting_structure": "a calculated one from the Open Quantum Materials Database"}, "ground_state": {"method": "r²SCAN+rVV10", "program": "dft", "energy_above_hull_meV_per_atom": 61, "magnetic_order": "antiferromagnetic"}, "notes_on_the_results": {"notes": ["They are fitted to E = −Σ J e·e over pairs of unit vectors, so a positive J favours parallel spins. There are 4 couplings, out to 7.7 Å, which take in those of longer bonds. Of the couplings, 2 are too small to tell from none, and taken as none. The model lacks a coupling between spins two steps apart along a row of neighbours, at 8.7 Å, which no order in a merely doubled cell can show. The fit misses the energies by 0.83 meV per spin, where those energies span 20 meV per spin. So large a misfit could hide weak couplings that matter, so the results are rough.", "All of one atom's couplings add up to: Mn +19.1 meV. In such a sum each counts as positive where it favours this order. In the model, parallel spins lie 19 meV per spin above this order, with the structure held.", "In the model this order is stable against every small turn, so no spiral, canting or other order lies lower. But the coupling that the model lacks, two steps along a row, can turn such an order into a spiral, and usually lowers the ordering temperature. So a spiral isn't ruled out for the crystal.", "In one direction its order has next to no stiffness, since its layers or chains are hardly coupled or since couplings cancel, and a lone layer or chain of such spins never quite orders. So the Monte Carlo's figure is only an estimate: the temperature at which the order spreads across the finite sample that was simulated, or across one of its layers. Whether and where the real crystal orders would depend on its anisotropy and on quantum fluctuations, which are left out.", "The magnons are from linear spin-wave theory without anisotropy. The long waves' speed in the slowest direction couldn't be settled."]}, "run_times": {"this_property": ["r²SCAN+rVV10 single point, 5 runs (spin-polarised): from 15 s (12 atoms, 24 k-points) to 38 s (24 atoms, 12 k-points) on 4 vCPUs (AMD EPYC), summing to 2.2 min.", "r²SCAN+rVV10 single point, 7 runs (24 atoms, spin-polarised): from 12 s (12 k-points) to 15 s (15 k-points) on 16 vCPUs, summing to 98 s.", "UppASD, classical Heisenberg Monte Carlo temperature scan with the model's ground state and spin waves (2 spins and 6 couplings per cell, supercells of some thousands of spins): 27 s on 16 vCPUs (AMD EPYC).", "Together these used 42 vCPU-minutes."]}}